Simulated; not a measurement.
{"material": "amorphous La₅₂Al₄₈ oxide", "nominal_atomic_percent": {"Al": 19.2, "La": 20.8, "O": 60.0}, "how_its_cells_were_made": "The learned potential PET-MAD-S 1.6 cooled 6 melts of about 100 atoms (starting temperature 3700 to 3900 K) at 80 to 86 K/ps, with its pressure corrected to DFT's, to 45% of their starting temperature, and then to 300 K in a few ps. VASP, in r²SCAN+rVV10 without spin, then relaxed each glass's atoms and volume at 0 K. Springs kept the hot anions from pairing. So fast a quench leaves more disorder than a real glass has, and the composition may really crystallise or unmix.", "cells": 6, "density": {"method": "The volume that VASP's r²SCAN+rVV10 gave after the learned potential's quench.", "known_error": "It was 4% from the measured density (root mean square) in 45 oxide glasses and dense films.", "g_per_cm3": 5.04}, "thermal_conductivity": {"method": "Calculated by the harmonic theory of Allen and Feldman, in r²SCAN+rVV10 without spin, by our plane-wave PAW DFT code. That relaxed each cell's atoms again at its volume, to 0.003 eV/Å, and found its force constants by perturbation theory, at 500 eV and Γ. They were interpolated to 4×4×4 wavevectors, with the long-ranged forces of the Born charges. A mode's diffusivity sums its couplings to the others by the heat flux, and we gave that sum's delta function a Gaussian's standard deviation of 1.1 meV, which is four spacings of the lower half of the modes. The modes have Bose–Einstein statistics, and the structure is frozen at every temperature. Anharmonicity, the long free paths of sound waves, any electrons' heat and a film's interfaces are left out.", "known_error": "It usually reads low, and it failed its check on films. For about 55 bulk oxide glasses at room temperature, it gave a median 0.8 of the measured value, and 0.65 to 1.1 for eight in ten. About a quarter of those were measured as diffusivities, which we multiplied by our own heat capacities. For 19 oxide and nitride films the median was 0.8 too, but that range was 0.5 to 1.6, and it predicted the changes between one laboratory's films no better than assuming none. In–Zn and In–Ga–Zn oxides read 0.45 to 0.75, and no oxide of Hf or Zr could be checked. Other temperatures are nearly unchecked, and the cold values can be much lower still, as Si₃N₄'s was at 100 K.", "numerical_tests": "In tests on three to fourteen oxide cells each, other k-points, a higher cutoff or HSE06 moved the value at 300 K by under 2%. Twice the atoms moved Al₂O₃'s by 2%, and SiO₂'s by −1 ± 8%. VASP's force constants, with our own sum, agreed within 3% in two cells.", "cautions": ["Some of these results are doubtful; see the notes after them."], "at_300_k_w_per_m_k": 0.778, "its_standard_error_over_the_cells": 0.007, "by_cell_at_300_k_w_per_m_k": {"1": 0.803, "2": 0.781, "3": 0.765, "4": 0.781, "5": 0.783, "6": 0.754}, "thermal_diffusivity_at_300_k_mm2_per_s": 0.361, "by_temperature_w_per_m_k": {"100 K": 0.395, "150 K": 0.546, "200 K": 0.652, "250 K": 0.726, "300 K": 0.778, "400 K": 0.842, "500 K": 0.878, "600 K": 0.899}, "notes_on_the_results": {"cautions": ["In cell 1, some interpolated modes away from Γ are imaginary, and are left out."]}}, "minimum_thermal_conductivity": {"method": "Cahill and Pohl's formula, for comparison, with the speeds of sound from Voigt's averages of VASP's r²SCAN+rVV10 elastic constants. For those a learned potential proposed how the ions follow a strain.", "known_error": "For about 75 oxides and nitrides, the value at 300 K was a median 1.0 times the measured one, and 0.7 to 1.6 for eight in ten. Such cells' Young's moduli average about a fifth under the measured ones, so the speeds are probably a tenth low.", "longitudinal_and_transverse_speeds_km_per_s": [5.1, 2.65], "at_300_k_w_per_m_k": 0.88, "at_high_temperature_w_per_m_k": 0.98}, "thermodynamics": {"method": "Our harmonic sums over the same r²SCAN+rVV10 modes of our DFT code, at constant volume.", "known_error": "They weren't checked against measurements. They leave out anharmonicity, expansion, the glass transition and the configurational entropy.", "heat_capacity_j_per_g_k": {"100 K": 0.188, "150 K": 0.275, "200 K": 0.341, "250 K": 0.391, "300 K": 0.428, "400 K": 0.477, "500 K": 0.506, "600 K": 0.524}, "vibrational_entropy_at_300_k_j_per_k_and_mole_of_atoms": 20.6, "zero_point_energy_mev_per_atom": 69.0}, "vibrations": {"method": "Our sums over the same harmonic r²SCAN+rVV10 modes and Allen–Feldman diffusivities of our DFT code, with the cells pooled. A participation ratio is 1 where all atoms share a mode's energy equally.", "known_error": "They weren't checked against measurements. In four cells of various glasses, VASP's wavenumbers agreed within about 5 cm⁻¹ (root mean square). So small a cell describes the lowest band poorly, and overstates a localised mode's participation ratio.", "columns": ["per cent of the modes", "their mean diffusivity in mm²/s", "per cent of the conductivity at 300 K", "their mean participation ratio at Γ", "per cent of the infrared intensity at Γ, by the Born charges of every cell"], "by_wavenumber_per_cm": {"0 to 100": [10.7, 0.537, 21.1, 0.19, 2.1], "100 to 200": [19.1, 0.379, 25.6, 0.34, 11.6], "200 to 300": [16.6, 0.33, 17.9, 0.42, 17.0], "300 to 400": [14.8, 0.37, 16.0, 0.4, 15.9], "400 to 500": [10.9, 0.383, 10.7, 0.4, 11.9], "500 to 600": [7.4, 0.249, 4.0, 0.28, 6.3], "600 to 700": [6.7, 0.159, 1.9, 0.17, 12.2], "700 to 800": [8.2, 0.165, 1.9, 0.16, 13.9], "800 to 900": [5.0, 0.164, 0.9, 0.11, 8.1], "900 to 1000": [0.5, 0.07, 0.0, 0.04, 0.9], "1000 to 1100": [0.1, 0.01, 0.0, 0.02, 0.3]}}, "dielectric_response": {"method": "Perturbation theory in r²SCAN+rVV10 by our DFT code, on a shifted 2×2×2 mesh, with the ions' part from the harmonic modes at Γ. One soft mode can dominate that part in a cell, so these are medians over every cell.", "known_error": "These weren't themselves checked against measurements. In 356 oxide cells both constants were a median 2% above those of a method in VASP, whose static constant erred by about 25% against measured oxides. That one was 1.6 to 1.8 times too high for five of nine films with much La or Zr, and only 0.4 to 0.6 of the four highest measured constants, those of Nb₂O₅, SrTa₂O₆, LaLuO₃ and a bismuth borate.", "electronic_dielectric_constant": 3.6, "static_dielectric_constant": 18.1, "mean_born_charges_e": {"Al": 2.66, "La": 3.98, "O": -2.23}}, "run_times": ["r²SCAN+rVV10 relaxation, perturbation theory with a field and Allen–Feldman sums in our DFT code, 6 runs (100 atoms): 495 to 662 s each on 16 vCPUs (AMD EPYC)."]}